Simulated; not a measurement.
{"formula": "Nb14MoRu", "space_group": "Cmmm", "property": "plasma frequency and Fermi velocity", "method": {"name": "r²SCAN", "program": "The DFT code and BoltzTraP2 26.3.1", "known_error": "In our tests on 28 metals, its plasma frequencies missed the measured ones by 13% in the median and were mostly too high, most of all in the magnets Fe and FeSn, at 1.7 and 2.6 times the measured."}, "notes": ["BoltzTraP2 interpolated the bands from 12844 irreducible k-points. The sums over the Fermi surface are at 300 K, without spin–orbit coupling. The plasma frequency is Drude's, unscreened. All electrons are taken to have one mean free path λ, which isn't calculated. Correlations that make electrons heavier are left out."], "structure": {"cell": {"a": 6.518, "b": 9.267, "c": 9.284}, "sites": [["Nb", "2a", 0, 0, 0], ["Nb", "2b", 0.5, 0, 0], ["Nb", "4e", 0.25, 0.25, 0], ["Nb", "4f", 0.25, 0.25, 0.5], ["Nb", "8n", 0, 0.2499, 0.2502], ["Nb", "8o", 0.2504, 0, 0.2618], ["Mo", "2c", 0.5, 0, 0.5], ["Ru", "2d", 0, 0, 0.5]], "relaxed_in": "r²SCAN", "starting_structure": "a calculated one from the Alexandria database"}, "values": {"plasma_frequency_eV": 5.92, "rms_fermi_velocity_1e5_m_per_s": 4.7, "resistivity_times_mean_free_path_1e-16_ohm_m2": 7.19, "lowest_plasma_frequency_eV": 4.89, "highest_plasma_frequency_eV": 7.08, "resistivity_times_mean_free_path_along_best_axis_1e-16_ohm_m2": 5.09, "resistivity_times_mean_free_path_along_worst_axis_1e-16_ohm_m2": 10.0}, "ground_state": {"method": "r²SCAN", "program": "dft", "energy_above_hull_meV_per_atom": 5, "magnetic_order": "none"}, "notes_on_the_results": {"notes": ["The plasma frequency is 7.08 eV along a, 5.58 along b and 4.89 along c, with a root mean square of 5.92. On their own k-mesh, these sums have 1.06 states per eV and atom at the Fermi level.", "The resistivity times λ is 5.09 × 10⁻¹⁶ Ω m² along a, 8.26 along b and 10.0 along c, with a harmonic mean of 7.19."]}, "run_times": {"this_property": ["r²SCAN single point with band energies, 37 runs (16 atoms, 144 k-points): from 10 s (bands at 55 k-points) to 3.1 min (bands at 856 k-points) on 16 vCPUs, summing to 33 min.", "BoltzTraP2, band interpolation and Boltzmann transport, 5 runs (16 atoms, 18 bands): from 5 s (55 irreducible k-points) to 38 s (2,316 irreducible k-points) on 4 vCPUs (AMD EPYC), summing to 68 s.", "BoltzTraP2, band interpolation and Boltzmann transport, 2 runs (16 atoms, 18 bands): 2.3 min (6,203 irreducible k-points) and 12 min (12,844 irreducible k-points) on 32 vCPUs (Intel Xeon).", "Together these used 16 vCPU-hours."]}}